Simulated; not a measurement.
{"formula": "CaAlB14", "space_group": "Imma", "property": "band gap", "method": {"name": "HSE06, without phonons or spin–orbit coupling", "program": "dft", "known_error": "In our tests HSE06 closed several narrow gaps, of up to 0.3 eV, and an optical one of 0.75 eV. A zero can also be false where the real crystal has a lower symmetry."}, "structure": {"cell": {"a": 5.892, "b": 10.457, "c": 8.256}, "sites": [["Ca", "4e", 0, 0.25, 0.6474], ["Al", "4c", 0.25, 0.25, 0.25], ["B", "8h", 0, 0.089, 0.1667], ["B", "8h", 0, 0.145, 0.3734], ["B", "8h", 0, 0.1664, 0.9643], ["B", "16j", 0.1626, 0.0597, 0.8383], ["B", "16j", 0.2479, 0.0796, 0.0475]], "relaxed_in": "r²SCAN", "starting_structure": "a calculated one from the Alexandria database"}, "values": {"band_gap_eV": 0.0}, "ground_state": {"method": "r²SCAN", "program": "dft", "energy_above_hull_meV_per_atom": 48, "band_gap_eV": 0.0, "magnetic_order": "none"}, "notes_on_the_results": {"notes": ["The remaining notes are on the crystal's structure and ground state.", "The ground state's Fermi level lies about 1.2 eV above a gap of about 1.3 eV, with 2 electrons between them for every 32 atoms."]}, "run_times": {"this_property": ["HSE06 single point with band energies (32 atoms, 75 k-points, bands at 7 k-points): 32 s on 16 vCPUs (AMD EPYC)."]}}